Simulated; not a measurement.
{"property": "capture of carriers at a defect's level", "host": "crystalline InGaZnO₄, with Ga and Zn ordered in rows", "formula": "InGaZnO4", "space_group": "P2/m", "defect": "Si on a site of Ga next to an interstitial O", "symbol": "Si_Ga–O_i", "level": "(0/-1)", "series": ["Capture at the levels of Si_Ga–O_i in crystalline InGaZnO₄, with Ga and Zn ordered in rows", "Capture at the (0/-1) level of Si_Ga in crystalline InGaZnO₄, with Ga and Zn ordered in rows, alone and with a neighbouring defect", "Capture at the (0/-1) level of O_i in crystalline InGaZnO₄, with Ga and Zn ordered in rows, alone and with a neighbouring defect"], "method": "Every value is calculated by DFT, and not measured, in our plane-wave PAW DFT code. Each is under its method's name: the screened hybrid HSE06; DD-r²SCAN, which is r²SCAN with a share of 1/ε∞ = 0.247 of unscreened exact exchange; the middle-range hybrid HISS; or plain r²SCAN, whose gap is too narrow. The cell has 168 sites, on r²SCAN's lattice, with one mean-value k-point and smooth cutoffs centred on 510 eV (HSE06 and HISS) and 540 eV (DD-r²SCAN and r²SCAN). Each charge's start came from a search of many sites, shapes and spins in r²SCAN and HSE06, on an earlier build. HSE06 relaxed those starts. To find two states that a downhill path joins, one charge's structure is then given the other charge and relaxed. Each method relaxed both states at those spins, and followed each along the line through the minima, with closed shells kept unpolarised. Lower electronic states were searched for at both minima's structures, and not at the other points. The points take a looser SCF tolerance than the default, which moved a test's energy by under 0.2 meV. Where the carrier leaves its orbital on the defect, the difference of the two curves is extended as a straight line. Levels have Kumagai and Oba's correction (Phys. Rev. B 89, 195205), and count from that method's own band edges. The ions beyond the cell are added, as a second vibration that a point charge displaces, to the relaxation energies, Huang–Rhys factors, light, barriers and cross-sections. Cross-sections follow Alkauskas, Yan and Van de Walle (Phys. Rev. B 90, 075202), on each method's anharmonic curves. All take HSE06's electron–phonon coupling with the bands within 26 meV of the edge, uncorrected for the cell's charge, and a point charge's Sommerfeld factor at HSE06's harmonic mean mass. That analysis is by our own code. There is no spin–orbit coupling, dispersion term, vibrational entropy or narrowing of the gap by vibrations.", "lab_check": {"result": "This kind missed most of the marks that were set before it was compared with measurements. Only its levels passed. The figures are HSE06's, mostly for Si, Ge and GaN, and no gate oxide or silicon nitride was checked.", "levels": "Passed in HSE06 and DD-r²SCAN, and missed in the other two. 55 of 57 were found, and missed by 0.13 eV on average (10% of the gap), and by up to 0.67. DD-r²SCAN's missed by 0.13, HISS's by 0.18 and r²SCAN's by 0.28. Differences within a host missed by 0.14 eV, which is 90% of their mean size, though those over 0.2 eV had the right sign in 93% of pairs. The only three in oxides (Ga₂O₃ and ZnO) were all about 0.4 eV too shallow (34 to 71% of their depth). HSE06's gaps of GaN and AlN are 8% too narrow, and the other hybrids' 5 to 16% too wide. Oxides' gaps may be further off.", "relaxation_energies": "Missed. 20 were too large by 0.17 eV on average (53% of the measured mean), as an offset and not a factor, and the other hybrids' were larger still. In GaN about 0.07 eV of that comes from how the measured ones are defined. Changes within a host were good to 28%, and those over 0.1 eV had the right sign in 96% of pairs. Ten phonon energies were 37% too low, largely as they leave out the ions beyond the cell.", "light": "Missed. All 16 energies were too low, by 0.45 eV on average (17%; DD-r²SCAN's missed by 12% and HISS's by 11%) and by up to 1.3 in ZnO, though changes over 0.2 eV within a host all had the right sign. Ten widths in GaN were within 11% on average, but their order was unreliable.", "cross_sections": "Missed badly. 30 of 44 got a value. The 16 that release under three times their relaxation energy were off by a median factor of 10, and by up to 10⁵. The other 14 were off by a median factor of about 6,000, and by up to 10¹⁰ or more, nearly all too low, as were all 7 at attractive centres.", "barriers": "Missed. The cross-sections' own had a value for only 11, which missed by 0.02 eV on average, or as much as their size. Of the 16 classical barriers on the curves, 8 were under 0.1 eV, and the rest were 0.12 to 2.3 eV. So a high barrier or a small cross-section here doesn't show that the real capture is slow."}, "known_error": "A random sample, of 69 levels of 25 defects, was repeated in HSE06 in a cell about twice as large, at one k-point. In gaps over 2 eV the levels moved by 0.3% of the gap on average, the relaxation energies by 1.5% of their mean and the barriers by 5% of theirs. In narrower gaps those were 1.3%, 7% and 27%, the last mostly in a few cases. Cross-sections typically moved under twofold, but at worst by over 10⁵ (in Ge). By the later, fuller set of those repeats, about one in nine distances between the minima, and one in seven Huang–Rhys factors, moved by 10% or more. Searching 26 crossings in all coordinates changed their barriers by about 20% of their mean, and lowered 5 by over 0.1 eV. In a small cell, VASP's HSE06 repeated 172 sums of the two relaxation energies to 0.3% of their mean in the wider gaps, and to 0.5% in the narrower. In one more it ended in another electronic state, and was 55% higher. A barrier that rests on an extended curve is rough. Searching 61 defects again, with three times the random moves, found a lower state at 7 of their 183 stable charges (4%).", "definitions": "Q is the mass-weighted distance along the straight line from the higher charge's minimum (x = 0) to the lower's (x = 1). A charge's relaxation energy is its energy at the other's structure above its own minimum. Its phonon energy is from the cell's curvature along Q about that minimum, and its Huang–Rhys factor counts the phonons in its relaxation. A barrier on the curves is the least classical energy at which the two states meet, with the carrier at its band's edge. Tunnelling or a crossing off the line can make a real activation energy far lower, and a repulsive centre's field adds to it. Marcus's is (released − λ)²/4λ, for the mean relaxation energy λ, where the two are within twofold. A capture is inverted if it releases more than the final charge's relaxation energy. Light's energies are vertical ones, between the level and that band's edge. They're given where they lie in the gap and both charges keep the carrier on the defect, and don't show that it glows. A width is at half height, for a Gaussian. It takes one vibration along the line for all those in the cell, and so is narrower than they would give wherever soft and stiff ones both take part. A cross-section is for direct capture by many phonons alone, into one final structure, and is the coefficient over √(3kT/m), with the density-of-states mass. It leaves out capture through excited or hydrogen-like states, other vibrations, Auger capture and light, so a real one can be far larger. The carrier is taken to be in its band, though many oxides trap holes by themselves. A host's atom between the sites, with an empty site beside it, has sometimes just swung aside by about 1 Å, with its bonds whole. A small v is a vacancy.", "notes_with_values_in_HSE06_unless_they_name_another_method": ["Some of these results are doubtful; see the notes after them."], "band_gap_eV": {"HSE06": 3.02, "DD-r²SCAN": 4.08, "HISS": 4.04, "r²SCAN": 1.79}, "level_above_valence_band_eV": {"HSE06": 1.67, "DD-r²SCAN": 2.27, "HISS": 2.17, "r²SCAN": 0.81}, "distance_between_the_minima_u½Å": {"HSE06": 6.76, "DD-r²SCAN": 6.79, "HISS": 7.02, "r²SCAN": 7.57}, "longest_move_of_an_atom_Å": {"HSE06": 0.7, "DD-r²SCAN": 0.69, "HISS": 0.71, "r²SCAN": 0.87}, "part_of_each_relaxation_energy_from_ions_beyond_the_cell_eV": 0.26, "states": [{"charge": 0, "net_spin_μB": 1, "structure_in_HSE06": "One O lies between the sites, with 1 Si at 1.70 Å, 2 Zn at 1.93 to 2.35 Å and 2 O at 2.02 to 2.31 Å. One Si lies on a 5-fold site of Ga, with 5 O at 1.70 to 1.74 Å. Those two atoms are 1.70 Å apart. Of the host's other atoms, these have drawn apart: Zn–O from 2.00 to 3.14 Å.", "relaxation_is_a_rough_one_from_an_extended_curve_in": "r²SCAN", "relaxation_energy_eV": {"HSE06": 1.45, "DD-r²SCAN": 1.63, "HISS": 1.76, "r²SCAN": 0.94}, "phonon_energy_meV": {"HSE06": 19, "DD-r²SCAN": 20, "HISS": 20, "r²SCAN": 20}, "Huang_Rhys_factor": {"HSE06": 65.0, "DD-r²SCAN": 73.0, "HISS": 78.0, "r²SCAN": 39.0}}, {"charge": -1, "net_spin_μB": 0, "structure_in_HSE06": "One O lies between the sites, with 1 Si at 1.66 Å, 2 Zn at 1.93 to 2.09 Å and 2 O at 2.39 to 2.42 Å. One Si lies on a 5-fold site of Ga, with 5 O at 1.66 to 1.89 Å. One O lies between the sites, with 1 Si at 1.70 Å, 1 Ga at 1.84 Å, 1 Zn at 2.02 Å and 2 O at 2.34 to 2.39 Å. A 4-fold site of O is empty, 1.13 Å from the O, 1.87 Å from the Si and 1.65 Å from the O. Of the host's other atoms, these have drawn together: In–O from 3.38 to 2.37 Å.", "relaxation_energy_eV": {"HSE06": 2.0, "DD-r²SCAN": 2.1, "HISS": 2.19, "r²SCAN": 1.5}, "phonon_energy_meV": {"HSE06": 28, "DD-r²SCAN": 28, "HISS": 29, "r²SCAN": 30}, "Huang_Rhys_factor": {"HSE06": 65.0, "DD-r²SCAN": 69.0, "HISS": 71.0, "r²SCAN": 45.0}}], "electron_capture": {"reaction": "Si_Ga–O_i(0) + e⁻ → Si_Ga–O_i(-1)", "centre": "neutral", "energy_released_eV": {"HSE06": 1.35, "DD-r²SCAN": 1.81, "HISS": 1.88, "r²SCAN": 0.98}, "barrier_on_the_curves_eV": {"HSE06": 0.09, "DD-r²SCAN": 0.02, "HISS": 0.02}, "Marcus's_barrier_eV": {"HSE06": 0.02, "DD-r²SCAN": 0.0, "HISS": 0.0, "r²SCAN": 0.01}, "absorbed_light_that_frees_the_carrier_eV": {"HSE06": 2.8, "DD-r²SCAN": 3.44, "HISS": 3.64}, "doubts_on_the_cross_section": "With the coupling at Si_Ga–O_i(0) instead, HSE06 gives 8.4e-17 cm².", "direct_multiphonon_cross_section_at_300_K_cm²": {"HSE06": 9.2e-16, "DD-r²SCAN": 1.3e-14, "HISS": 1.3e-14, "r²SCAN": 2.2e-16}, "its_range_among_the_hybrids_in_decades": 1.2, "in_HSE06": {"coupling_eV_per_u½Å": 0.022, "coupling_taken_at": "Si_Ga–O_i(-1)", "Sommerfeld_factor_at_300_K": 1.0, "coefficient_at_300_K_cm³_per_s": 2.2e-08, "cross_section_cm²": {"150 K": 2.2e-16, "450 K": 1.5e-15}, "its_activation_energy_near_300_K_eV": 0.04}}, "hole_capture": {"reaction": "Si_Ga–O_i(-1) + h⁺ → Si_Ga–O_i(0)", "centre": "attractive", "energy_released_eV": {"HSE06": 1.67, "DD-r²SCAN": 2.27, "HISS": 2.17, "r²SCAN": 0.81}, "barrier_rests_on_an_extended_curve_in": "HSE06, DD-r²SCAN, HISS and r²SCAN", "barrier_on_the_curves_eV": {"HSE06": 0.03, "HISS": 0.06, "r²SCAN": 0.01}, "Marcus's_barrier_eV": {"HSE06": 0.0, "DD-r²SCAN": 0.02, "HISS": 0.0, "r²SCAN": 0.03}, "emitted_light_eV": {"HSE06": 0.22, "DD-r²SCAN": 0.65, "HISS": 0.4}, "its_width_at_0_K_eV": {"DD-r²SCAN": 0.4}, "doubts_on_the_cross_section": "A value over 2.1e-14 cm² passes what s-wave scattering allows at 300 K, so it only shows that the capture is very fast.", "direct_multiphonon_cross_section_at_300_K_cm²": {"HSE06": 9.7e-14, "DD-r²SCAN": 2.4e-15, "HISS": 3.6e-14, "r²SCAN": 2.3e-13}, "its_range_among_the_hybrids_in_decades": 1.6, "in_HSE06": {"coupling_eV_per_u½Å": 0.0072, "coupling_taken_at": "Si_Ga–O_i(0)", "Sommerfeld_factor_at_300_K": 18.0, "coefficient_at_300_K_cm³_per_s": 7.9e-07, "cross_section_cm²": {"150 K": 1.8e-13, "450 K": 6.8e-14}, "its_activation_energy_near_300_K_eV": -0.02}}, "agreement_between_methods": {"the_level_lies": {"in the gap's upper half": "HSE06, DD-r²SCAN and HISS", "in the gap's lower half": "r²SCAN"}, "the_lower_barrier_on_the_curves_is": {"the hole's": "HSE06 and r²SCAN", "the electron's": "DD-r²SCAN", "neither, within 0.05 eV or both too high": "HISS"}, "the_electron's_capture_is": {"not inverted": "HSE06, DD-r²SCAN, HISS and r²SCAN"}, "the_hole's_capture_is": {"inverted": "HSE06, DD-r²SCAN and HISS", "not inverted": "r²SCAN"}, "range_of_λ_among_the_hybrids_as_percent_of_its_mean": 14}, "atoms_in_HSE06": {"orbital_that_takes_the_carrier": "By Löwdin's projections at x = 0.5 and one k-point, which can make like atoms differ, it has 48% on O1 (mostly p) and 35% on O2 (mostly p), and 1% on the half of the atoms that is furthest from the defect.", "bonds_and_near_distances_that_change_most_Å_from_0_to_-1": ["In1–O7 3.162 → 2.371", "Zn4–O2 2.677 → 2.025", "Zn3–O1 2.601 → 2.093", "Zn4–O3 2.084 → 2.559", "Ga1–O3 2.439 → 2.050", "O1–O2 2.02 → 2.39", "In1–O9 2.237 → 2.390"], "columns": "atom | place at x = 0, in Å from the defect's middle | move to x = 1, in Å | moments at x = 0 and 1, in μB | Bader charges likewise", "nearest_atoms": ["O1 | -0.80 -0.17 -0.23 | 0.07 0.30 -0.30 | 0.49 0.00 | -1.16 -1.52", "Si1 | 0.80 0.17 0.23 | -0.05 0.10 -0.04 | 0.01 0.00 | 3.32 3.30", "O2 | 0.03 1.66 -0.04 | 0.55 0.29 0.32 | 0.39 0.00 | -1.24 -1.48", "O3 | 2.30 0.89 -0.11 | -0.01 -0.33 -0.35 | 0.01 0.00 | -1.50 -1.51", "O4 | 0.79 0.17 1.95 | -0.01 -0.07 -0.05 | 0.00 0.00 | -1.49 -1.49", "O5 | 1.07 -1.52 -0.06 | -0.14 -0.06 -0.06 | 0.02 0.00 | -1.48 -1.43", "Zn1 | -2.68 0.08 0.13 | 0.11 0.02 -0.07 | 0.00 0.00 | 1.36 1.35", "Zn2 | -0.84 -2.51 0.06 | -0.01 -0.03 -0.01 | 0.02 0.00 | 1.39 1.37", "O6 | -2.69 -1.85 -0.32 | 0.02 0.01 0.02 | 0.02 0.00 | -1.33 -1.34", "O7 | 0.85 0.24 -2.32 | 0.02 -0.02 -0.48 | 0.00 0.00 | -1.33 -1.33", "Zn3 | -0.86 1.13 -2.48 | -0.02 -0.08 0.07 | 0.00 0.00 | 1.37 1.37", "O8 | -2.63 0.19 -2.25 | -0.07 -0.05 -0.05 | 0.00 0.00 | -1.34 -1.34", "Zn4 | 2.37 2.96 0.09 | -0.11 0.10 0.00 | 0.01 0.00 | 1.38 1.38", "Ga1 | 2.42 1.12 -2.53 | 0.03 -0.04 0.10 | 0.00 0.00 | 1.98 2.00", "In1 | 0.76 0.21 -5.48 | 0.03 0.01 0.31 | 0.00 0.00 | 1.98 1.99", "O9 | -0.91 -0.75 -6.63 | 0.01 0.01 0.05 | 0.00 0.00 | -1.34 -1.34"]}, "curves_in_HSE06": {"columns": "x | Q in u½Å | the cell's energy in eV above its own minimum, of Si_Ga–O_i(0) | of Si_Ga–O_i(-1). Brackets mark a point that the curve leaves out, as one charge's electrons are changing their state there or before it, and a dash one that wasn't obtained.", "points": ["-0.90 | -6.10 | 2.631 | (5.317)", "-0.70 | -4.71 | 1.431 | (4.046)", "-0.49 | -3.29 | 0.634 | 3.121", "-0.28 | -1.92 | 0.194 | 2.463", "0.00 | 0.00 | 0.000 | 1.738", "0.17 | 1.13 | 0.051 | 1.358", "0.33 | 2.25 | 0.183 | 0.996", "0.50 | 3.38 | 0.370 | 0.650", "0.67 | 4.51 | 0.600 | 0.339", "0.83 | 5.63 | 0.871 | 0.100", "1.00 | 6.76 | 1.185 | 0.000", "1.21 | 8.15 | (1.654) | 0.225", "1.33 | 8.96 | – | 0.639", "1.46 | 9.85 | – | 1.447", "1.58 | 10.68 | – | 2.657"]}, "host_crystal": {"primitive_cell_Å": ["6.6346 0.0248 0.0275", "-1.6479 2.8543 0.0000", "1.6985 0.9806 8.6074"], "supercell_matrix": [[-2, -3, 1], [0, 3, -1], [-1, -3, -1]], "nearest_image_Å": 13.2, "means_over_directions_in_r²SCAN": {"optical_permittivity": 4.05, "static_permittivity": 11.9, "mean_longitudinal_optical_phonon_meV": 70}, "masses_of_one_band_and_valley_in_HSE06": {"electron": {"density_of_states": 0.25, "harmonic_mean": 0.25}, "hole": {"density_of_states": 2.1, "harmonic_mean": 1.7}}}, "notes_on_the_results": {"notes_with_values_in_HSE06_unless_they_name_another_method": ["Si_Ga–O_i(0) is never the lowest charge (a negative U), by at least 0.46 eV: +1 and -1 are equal at 2.12 eV from the valence band's edge.", "In HSE06, DD-r²SCAN, HISS and r²SCAN an atom moves by over 0.6 Å, so one straight vibration describes the change only roughly."]}, "run_times": ["HSE06 relaxation and search for lower electronic states in our DFT code, 3 runs (169 atoms): 25 to 38 s each on one H100.", "HSE06 in our DFT code: both charges' relaxations, the points of both curves, and the searches for lower electronic states (169 atoms): 220 s on one H100.", "HSE06 relaxation of the perfect supercell, and band edges in the primitive cell, in our DFT code (168 atoms): 20 s on one H200.", "HSE06 electron–phonon couplings with the band edges in our DFT code (169 atoms): 159 s on one H100.", "DD-r²SCAN in our DFT code: both charges' relaxations, the points of both curves, and the searches for lower electronic states (169 atoms): 323 s on one H100.", "DD-r²SCAN relaxation of the perfect supercell, and band edges in the primitive cell, in our DFT code (168 atoms): 27 s on one H200.", "HISS in our DFT code: both charges' relaxations, the points of both curves, and the searches for lower electronic states (169 atoms): 328 s on one H100.", "HISS relaxation of the perfect supercell, and band edges in the primitive cell, in our DFT code (168 atoms): 41 s on one H200.", "r²SCAN in our DFT code: both charges' relaxations, the points of both curves, and the searches for lower electronic states (169 atoms): 1,506 s on 32 vCPUs (AMD EPYC 9755).", "r²SCAN relaxation of the perfect supercell, and band edges in the primitive cell, in our DFT code (168 atoms): 18 s on 32 vCPUs (AMD EPYC)."]}